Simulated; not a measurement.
{"formula": "Rb2Pu3Se6", "space_group": "C2/m", "property": "electric field gradients and quadrupole couplings", "method": {"name": "r²SCAN+rVV10", "program": "dft", "known_error": "In our tests on 74 crystals, none a known magnet or with a U, 83 quadrupole couplings lay typically 10% from the measured ones, but small ones can be far off, and in four salts with nearly degenerate d orbitals Fe's Mössbauer splittings were mostly 1.6 to 3 times too large."}, "notes": ["The gradients are for atoms at rest. Vzz is the tensor's principal value of largest size. A coupling is the size of eQVzz/h, for the isotope's tabulated quadrupole moment Q (Stone, IAEA, INDC(NDS)-0833, 2021). A site's number counts its element's sites in the structure's order.", "Spin–orbit coupling is left out, which can move the gradients at and beside Pu. In our tests it moved some heavy elements' by next to nothing, and Bi's in Bi₂Se₃ by over half.", "The gradients are those of the magnetic state, whose order, uneven filling of the orbitals or slight distortion can give a site a gradient or an asymmetry that the structure's symmetry forbids. Where it makes a site's atoms differ, the largest is given. An NQR line leaves out the hyperfine field of that order, which would split it.", "The remaining notes are on the crystal's structure and ground state.", "A partly filled 5f shell has several states in r²SCAN, and a calculation can end in one that is up to 0.1 eV per atom above the lowest, with another gap and another ranking of the magnetic orders.", "r²SCAN puts the filled 5f levels of plutonium too high and the empty ones too low, which can close a gap, and then makes its magnetic order unreliable.", "r²SCAN+rVV10 can give a metal moments that are too large, or that the real one lacks, and can choose the wrong order."], "caution": "Some of these results are doubtful; see the notes after them.", "values": {"sites": {"Rb": {"Vzz_1e21_V_per_m2": -4.21, "asymmetry": 0.0, "Vzz_axis": "at 43° to its shortest bond (to Se)", "isotope": "87Rb", "quadrupole_coupling_size_MHz": 13.6, "highest_NQR_line_MHz": 6.79}, "Pu1": {"Vzz_1e21_V_per_m2": null}, "Pu2": {"Vzz_1e21_V_per_m2": null}, "Se1": {"Vzz_1e21_V_per_m2": 1.47, "asymmetry": 0.73}, "Se2": {"Vzz_1e21_V_per_m2": 1.05, "asymmetry": 0.29}}}, "structure": {"cell": {"a": 7.365, "b": 12.618, "c": 8.333, "beta": 106.48}, "sites": [["Rb", "4g", 0, 0.167, 0], ["Pu", "2c", 0, 0, 0.5], ["Pu", "4h", 0, 0.3347, 0.5], ["Se", "4i", 0.2676, 0, 0.3037], ["Se", "8j", 0.2312, 0.1696, 0.6924]], "relaxed_in": "r²SCAN+rVV10", "starting_structure": "a calculated one from the Alexandria database"}, "ground_state": {"method": "r²SCAN+rVV10", "program": "dft", "energy_above_hull_meV_per_atom": 18, "magnetic_order": "ferromagnetic"}, "notes_on_the_results": {"notes": ["In 10²¹ V/m², Vzz comes out as +16.4 (asymmetry 0.73) at Pu1 and +12.9 (asymmetry 0.47) at Pu2. That isn't given as a value, since the f shell may be partly filled, and this calculation can't be relied on for which of its orbitals are filled.", "At Se1 and Se2, a coarser mesh of k-points may change the gradient by up to a quarter, or by 0.04 × 10²¹ V/m² where it is small.", "The remaining notes are on the crystal's structure and ground state.", "The ground state's moments on plutonium are the spins alone, without the orbital moments that spin–orbit coupling brings. The real moments on plutonium, and their order, may be quite different, or they may vanish."]}, "run_times": {"this_property": ["r²SCAN+rVV10 single point with electric field gradients, 2 runs (11 atoms, spin-polarised): 6.2 min (240 k-points) and 9.0 min (567 k-points) on 16 vCPUs (Intel Xeon)."]}}